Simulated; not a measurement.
{"formula": "SrGa2O4", "space_group": "P2_1", "property": "band gap under pressure", "method": {"name": "r²SCAN, from cells of slightly less and more volume with the shape and atoms relaxed, at 0 K", "program": "dft", "known_error": "In our tests of r²SCAN on nine mostly stiff crystals without moments, the gap's dE/d ln V was on average 1.0 eV from the measured one and its dE/dP 7 meV per GPa, though a soft crystal's error per GPa can be many times that."}, "notes": ["The remaining notes are on the crystal's structure and ground state.", "The gap in r²SCAN is typically 20 to 30% too narrow, by our tests."], "caution": "The crystal's structure or ground state is in some doubt; see the notes after the results.", "values": {"gap_slope_with_pressure_meV_per_GPa": 31.4, "gap_slope_with_log_volume_eV": -2.24, "least_direct_gap_slope_with_log_volume_eV": -2.24, "hydrostatic_bulk_modulus_GPa": 71.2}, "structure": {"cell": {"a": 5.316, "b": 8.984, "c": 8.496, "beta": 93.77}, "sites": [["Sr", "2a", 0.1964, 0, 0.0361], ["Sr", "2a", 0.2459, 0.008, 0.49], ["Ga", "2a", 0.1927, 0.6756, 0.3242], ["Ga", "2a", 0.2239, 0.6726, 0.7159], ["Ga", "2a", 0.2694, 0.3449, 0.2024], ["Ga", "2a", 0.2942, 0.333, 0.8094], ["O", "2a", 0.0627, 0.7931, 0.852], ["O", "2a", 0.0894, 0.4841, 0.7298], ["O", "2a", 0.0961, 0.7361, 0.5201], ["O", "2a", 0.1165, 0.1568, 0.7898], ["O", "2a", 0.3419, 0.4925, 0.3469], ["O", "2a", 0.3694, 0.4075, 0.0103], ["O", "2a", 0.3944, 0.8293, 0.2699], ["O", "2a", 0.4293, 0.1685, 0.2643]], "relaxed_in": "r²SCAN", "starting_structure": "a guess, made by putting other elements into another crystal's structure, and relaxing or resizing it with learned potentials"}, "ground_state": {"method": "r²SCAN", "program": "dft", "energy_above_hull_meV_per_atom": 7, "band_gap_eV": 3.72, "magnetic_order": "none"}, "notes_on_the_results": {"notes": ["With 2% less and more volume (steps of 0.02 in ln V), and the shape and atoms relaxed, the pressure changes by +1.50 and −1.35 GPa, which is a bulk modulus of 71.2 GPa. Each 1% of volume changes a by 0.14%, b by 0.36% and c by 0.50%, and the angles too.", "The r²SCAN gap changes by +45 meV when squeezed and by −45 meV when stretched, so dE/d ln V is −2.24 eV and dE/dP is 31.4 meV per GPa.", "The gap stays direct, so the least direct gap has nearly the same slope.", "The remaining notes are on the crystal's structure and ground state.", "The crystal lies 7 meV per atom above another structure of this formula, one from the Materials Project in space group P2_1/c."]}, "run_times": {"this_property": ["r²SCAN relaxation in a fixed cell, 7 runs (28 atoms, 108 k-points): from 46 s (3 steps) to 58 s (5 steps) on 16 vCPUs (AMD EPYC), summing to 6.0 min.", "r²SCAN single point with band energies, 3 runs (28 atoms, 24 k-points, bands at 56 k-points): 19 to 23 s each on 16 vCPUs (AMD EPYC), summing to 64 s.", "Together these used 1.9 vCPU-hours."]}}